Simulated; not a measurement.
{"film": "amorphous In–Ga–Zn oxide (In:Ga:Zn = 2:1:2)", "defect": "an added water molecule", "method": "Plane-wave PAW DFT in our DFT code, at the one k-point (¼, ¼, ¼) and at the film's own fixed lattice. r²SCAN found the structures, with the middle of a smooth cutoff at 330 eV in the searches and then at 540 eV. HSE06, DD-PBE0 and HISS are single points at those structures, at 510 eV. DD-PBE0 has 1/ε∞ = 0.265 of exact exchange, by the film's calculated ε∞, and HISS is a double range-separated hybrid. An even number of electrons was relaxed without spin, and then tested for a lower magnetic state in r²SCAN, but not in the hybrids. \"HSE06, relaxed\" is no single point, but has each structure converged again in HSE06. At each charge DFT relaxed starting structures about the site. Where a first round of those gave a form of the wanted sort, with an even number of electrons, a learned potential proposed more. The lowest form of that sort was taken, which needn't be the lowest in the cell. Where hops were searched, it then settled, step by step, into any lower minimum that it reaches with its charge kept, either over less than 0.2 eV or, if that minimum is no hop away, by a way no higher than its lowest hop. The film wasn't annealed about it. Only the neutral molecule was searched, whole or split into two hydroxyls. For those, each H in turn was also tried on every O within 6 Å of the chosen one, so they needn't be neighbours. The first starts lay within about 3.5 Å of the chosen O, and were followed wherever they relaxed to. No dispersion correction was added, which would lower a molecule's energy in the film. Its turning and rattling are treated as harmonic vibrations, which is crude in a wide void. A formation energy counts from the free molecule at rest. A site that has no such form, as one that traps nothing, has no value. Two sites that lead to one form count once. Each quantity is over the sites that have it in all the methods shown, if there are at least four, and a method that lacks over a fifth of its sites isn't shown. Any groups are by the metals about the defect's anion, or for a level or a filling about the O that was taken out.", "film's_making": "The film is modelled by 7 cubic, periodic and stoichiometric cells of 161 atoms, with no surface and no hydrogen of their own. A learned potential cooled each from a melt, at 10 K/ps from 1,900 to 700 K, at no pressure. 1 more of this film's cells was dropped for beginning to crystallise. r²SCAN relaxed the cells to zero pressure, though a cube keeps a shear stress of about 1 GPa, and aged them: it put a vacancy (neutral, and +2) or a proton at each O, or a hydride beside each metal atom, relaxed, undid that and relaxed again, and kept any form that was over 0.04 eV lower with no O–O or metal–metal bond. A wider search can still find lower ones. A sputtered or ALD film isn't made so, and its structure may differ.", "known_errors": {"levels": "At 30 sites of ten such defects in three compositions, r²SCAN's search was repeated with up to twice the starts and other random shakes. Of their 55 forms, 51 kept their energy within 0.05 eV. The other four differed by 0.3 to 0.5 eV (20 to 35% of r²SCAN's mean gap), two each way, so a search can miss a lower form. In cells four times as large, relaxed again in r²SCAN at the lower cutoff and with no new search, 55 formation energies moved by 0.13 eV, and 39 levels by 0.12 (root mean squares; both about 9% of that gap). Those of charged added O, of two holes and of two trapped electrons moved by up to 0.5. At the same structures, 16 r²SCAN levels differed in VASP by 0.04 eV, and 47 formation energies by 0.08 (root mean squares; 3 and 6% of that gap)."}, "lab_check": {"levels": "No energy or level of this defect in an amorphous film was compared with a measurement, so those and their trends with composition are unchecked. In crystals, the enthalpies of making Zn(OH)₂, GaOOH and In(OH)₃ from their metals' oxides and water vapour were compared with measured ones, at 298 K and with r²SCAN's harmonic modes. HSE06's were 20% off (0.14 eV for each H₂O; a root mean square), within our bar of 0.2 eV, DD-PBE0's 19%, HISS's 18% and r²SCAN's 6%. HSE06's changes between metals were off by 97% of the measured changes (0.2 eV), which misses our bar of 50%, mostly as it binds GaOOH's water too weakly. The other hybrids' were about as far off, and r²SCAN's by 25%."}, "density_g/cm³": 6.03, "sites": "7 in 7 cells, each an O that was chosen beside its cell's widest void", "of_which_are_in_a_lower_form_of_their_cell,_to_which_the_defect_led,_and_needn't_be_typical": 1, "mean_gap_eV": {"r²SCAN": 1.21, "HSE06": 2.32, "DD-PBE0": 3.16, "HISS": 3.24, "HSE06, relaxed": 2.38}, "the formation energy at charge 0, as two hydroxyls, in eV": {"sites": 7, "mean": {"r²SCAN": -1.03, "HSE06": -0.75, "DD-PBE0": -0.79, "HISS": -0.93, "HSE06, relaxed": -0.75}, "standard_deviation": {"r²SCAN": 0.35, "HSE06": 0.32, "DD-PBE0": 0.32, "HISS": 0.36, "HSE06, relaxed": 0.33}, "least": {"r²SCAN": -1.51, "HSE06": -1.16, "DD-PBE0": -1.2, "HISS": -1.5, "HSE06, relaxed": -1.16}, "most": {"r²SCAN": -0.47, "HSE06": -0.3, "DD-PBE0": -0.34, "HISS": -0.59, "HSE06, relaxed": -0.27}}, "the formation energy at charge 0, as a whole molecule, in eV": {"sites": 7, "mean": {"r²SCAN": -0.76, "HSE06": -0.48, "DD-PBE0": -0.51, "HISS": -0.62, "HSE06, relaxed": -0.48}, "standard_deviation": {"r²SCAN": 0.26, "HSE06": 0.25, "DD-PBE0": 0.25, "HISS": 0.24, "HSE06, relaxed": 0.26}, "least": {"r²SCAN": -1.28, "HSE06": -1.02, "DD-PBE0": -1.04, "HISS": -1.13, "HSE06, relaxed": -1.03}, "most": {"r²SCAN": -0.51, "HSE06": -0.28, "DD-PBE0": -0.32, "HISS": -0.4, "HSE06, relaxed": -0.26}}, "the energy of the lowest two hydroxyls over the lowest whole molecule's, in eV": {"sites": 7, "mean": {"r²SCAN": -0.28, "HSE06": -0.27, "DD-PBE0": -0.28, "HISS": -0.3, "HSE06, relaxed": -0.27}, "standard_deviation": {"r²SCAN": 0.22, "HSE06": 0.25, "DD-PBE0": 0.26, "HISS": 0.33, "HSE06, relaxed": 0.24}, "least": {"r²SCAN": -0.62, "HSE06": -0.72, "DD-PBE0": -0.74, "HISS": -0.96, "HSE06, relaxed": -0.71}, "most": {"r²SCAN": 0.03, "HSE06": -0.02, "DD-PBE0": -0.02, "HISS": 0.0, "HSE06, relaxed": -0.01}}}